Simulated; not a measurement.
{"formula": "CdSbP", "space_group": "C2", "property": "Raman spectrum", "method": {"name": "harmonic modes at Γ, from force constants by displacements in r²SCAN+rVV10, and Born charges and Raman tensors by perturbation theory in r²SCAN, with Placzek's formula for a powder's areas at 532 nm and 300 K, off resonance", "program": "The DFT code, with our own scripts for the modes, their symmetries and their areas", "known_error": "In our tests on 40 insulators, half of 110 measured Raman lines were met within 1.4%, and nine in ten within 7%; the line of largest area was the one that is measured strongest in 8 of 10 crystals (whose spectra we took from memory), and no efficiency was set against a measured one."}, "notes": ["Strongest means of largest area. Widths aren't calculated, and a narrow line may stand taller.", "Only a few kinds of bond are examined in naming a mode's motion, so it may also stretch others.", "Polar modes are given at their transverse frequencies, with only the Raman area that is scattered within about 15 cm⁻¹ of those. Their longitudinal and oblique waves scatter at other frequencies, and are left out of the lines, the total and the shares.", "Stability away from Γ wasn't calculated.", "The values leave out spin–orbit coupling."], "caution": "Some of these results are doubtful; see the notes after them.", "values": {"lines_allowed_by_symmetry": 15, "strongest_line_cm-1": 170, "strongest_line_percent_of_area": 65, "strongest_line_efficiency_1e-9_per_cm_per_sr": 310000, "total_efficiency_1e-9_per_cm_per_sr": 480000, "lines": [{"frequency_cm-1": 48, "symmetry": "B", "area_percent_of_strongest": null, "kinetic_energy_and_motion": "Cd 64%, Sb 32%"}, {"frequency_cm-1": 54, "symmetry": "A", "area_percent_of_strongest": 16, "kinetic_energy_and_motion": "Cd 66%, Sb 28%"}, {"frequency_cm-1": 83, "symmetry": "B", "area_percent_of_strongest": "<1", "kinetic_energy_and_motion": "Sb 60%, Cd 26%"}, {"frequency_cm-1": 95, "symmetry": "B", "area_percent_of_strongest": "<1", "kinetic_energy_and_motion": "Cd 71%, Sb 22%"}, {"frequency_cm-1": 104, "symmetry": "B", "area_percent_of_strongest": "<1", "kinetic_energy_and_motion": "Cd 86%"}, {"frequency_cm-1": 108, "symmetry": "A", "area_percent_of_strongest": "<1", "kinetic_energy_and_motion": "Cd 64%, Sb 34%"}, {"frequency_cm-1": 141, "symmetry": "A", "area_percent_of_strongest": 21, "kinetic_energy_and_motion": "Sb 78%, Cd 22%"}, {"frequency_cm-1": 145, "symmetry": "B", "area_percent_of_strongest": 7, "kinetic_energy_and_motion": "Sb 56%, Cd 42%"}, {"frequency_cm-1": 170, "symmetry": "A", "area_percent_of_strongest": 100, "kinetic_energy_and_motion": "Sb 95%"}, {"frequency_cm-1": 184, "symmetry": "B", "area_percent_of_strongest": "<1", "kinetic_energy_and_motion": "P 69%, Sb 17%; shifts P₂ groups"}, {"frequency_cm-1": 266, "symmetry": "B", "area_percent_of_strongest": "<1", "kinetic_energy_and_motion": "P 84%; shifts P₂ groups"}, {"frequency_cm-1": 279, "symmetry": "A", "area_percent_of_strongest": 2, "kinetic_energy_and_motion": "P 83%, Sb 16%; shifts P₂ groups"}, {"frequency_cm-1": 297, "symmetry": "A", "area_percent_of_strongest": 3, "kinetic_energy_and_motion": "P 96%; turns P₂ groups"}, {"frequency_cm-1": 322, "symmetry": "B", "area_percent_of_strongest": 1, "kinetic_energy_and_motion": "P 91%; turns P₂ groups"}, {"frequency_cm-1": 421, "symmetry": "A", "area_percent_of_strongest": "<1", "kinetic_energy_and_motion": "P 100%; stretches P–P"}], "optical_modes_by_where_symmetry_allows_them": {"Raman and infrared": "7A + 8B"}, "mean_electronic_permittivity": 15.68}, "structure": {"cell": {"a": 4.75, "b": 11.494, "c": 6.212, "beta": 111.72}, "sites": [["Cd", "2a", 0, 0, 0], ["Cd", "2b", 0, 0.3053, 0.5], ["Sb", "4c", 0.0273, 0.6653, 0.7815], ["P", "4c", 0.1934, 0.358, 0.1681]], "relaxed_in": "r²SCAN+rVV10", "starting_structure": "a calculated one from the Alexandria database"}, "ground_state": {"method": "r²SCAN+rVV10", "program": "dft", "energy_above_hull_meV_per_atom": 64, "magnetic_order": "none"}, "notes_on_the_results": {"notes": ["Its lines under 50 cm⁻¹ aren't counted among the strongest, in the shares or in the efficiencies. They lie close to the laser's own line, and their areas go nearly as the inverse square of an unsure frequency. As calculated, and in percent of the strongest line above 50 cm⁻¹, the area is under 1 at 48 cm⁻¹.", "In the vibration at 170 cm⁻¹, with the largest move of an atom taken as 0.1 Å, the first-order changes of length include +0.19 Å for Sb–Sb (2.82 Å long) and −0.06 to +0.06 Å for Cd–Sb (2.87 to 2.95 Å long).", "For the three strongest lines above 50 cm⁻¹, the sites with at least 15% of the kinetic energy are: Sb (95%) in the A line at 170 cm⁻¹; Sb (78%) and Cd1 (21%) in the A line at 141 cm⁻¹; Cd2 (66%) and Sb (28%) in the A line at 54 cm⁻¹. An element's sites are numbered in the structure's order.", "With a least direct gap of only 1.08 eV in r²SCAN+rVV10, the Raman strengths are rough, and in our test a gap of 1.2 eV gave ZnO the wrong strongest line. They grow fast as a gap narrows, so any error in the gap shows in them, and a laser of 2.33 eV that is near the real gap, or above it, gives other strengths, by resonance.", "The remaining notes are on the crystal's structure and ground state.", "In r²SCAN+rVV10, a gap as narrow as this crystal's is often half the real one, or less."]}, "run_times": {"this_property": ["r²SCAN+rVV10 finite-difference Γ-point phonons with their ground state (6 atoms, 160 k-points): 57 s on 16 vCPUs (AMD EPYC).", "r²SCAN DFPT permittivity and Born charges with their ground state (6 atoms, 160 k-points, 1,089-point k-mesh for the density and further k-points of its own for the field's response): 2.4 min on 16 vCPUs (Intel Xeon).", "r²SCAN DFPT Raman tensors and χ⁽²⁾ with their ground state (6 atoms, 100 k-points, 1,690-point k-mesh for the density and further k-points of its own for the field's response): 11 min on 16 vCPUs (AMD EPYC).", "Together these used 3.8 vCPU-hours."]}}